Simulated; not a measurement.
{"formula": "Ba6As2SeS", "space_group": "P2_1/c", "property": "Bader charges", "method": {"name": "r²SCAN+rVV10, with Bader's analysis of the density", "program": "our DFT code", "known_error": "In our tests on over 100 crystals, our DFT code's and VASP's mean charges of an element differed by 0.01 e in the median, and by about 0.3 e at most, in perchlorates, where our DFT code's match a calculation with all the electrons."}, "notes": ["Sites are numbered by element in the order of the structure's list, and are given only where an element's atoms differ by 0.05 e or more.", "A Bader charge is not an oxidation state: in a salt it's usually smaller, and in an alloy it also counts how the atoms share the space.", "Our own script averages the atoms' charges, and gives any maximum of the density on a bond between two like atoms of a non-metal or metalloid to those atoms.", "The remaining notes are on the crystal's structure and ground state.", "r²SCAN+rVV10 can choose the wrong magnetic order, or give one to a crystal that really has none."], "caution": "The crystal's structure or ground state is in some doubt; see the notes after the results.", "structure": {"cell": {"a": 7.647, "b": 8.791, "c": 13.792, "beta": 122.96}, "sites": [["Ba", "4e", 0.0996, 0.0493, 0.2543], ["Ba", "4e", 0.2563, 0.6832, 0.0816], ["Ba", "4e", 0.4136, 0.1892, 0.0792], ["As", "4e", 0.3135, 0.113, 0.7523], ["Se", "2a", 0, 0, 0], ["S", "2d", 0.5, 0, 0.5]], "relaxed_in": "r²SCAN+rVV10", "starting_structure": "a calculated one from the Alexandria database"}, "values": {"mean_charges_e": {"Ba": 1.18, "As": -1.91, "Se": -1.48, "S": -1.5}, "charges_of_unlike_sites_e": {"Ba1": 1.11, "Ba2": 1.22, "Ba3": 1.21}, "mean_basin_volumes_Å3": {"Ba": 34.4, "As": 50.5, "Se": 40.2, "S": 35.0}, "electrons_outside_the_atoms_per_formula_unit": 0.26}, "ground_state": {"method": "r²SCAN+rVV10", "program": "our DFT code", "energy_above_hull_meV_per_atom": 90, "magnetic_order": "antiferromagnetic"}, "notes_on_the_results": {"notes": ["The density has maxima away from the nuclei, whose 0.26 electrons per formula unit belong to no atom.", "The remaining notes are on the crystal's structure and ground state.", "In r²SCAN+rVV10, a gap as narrow as this crystal's is often half the real one, or less."]}, "run_times": {"this_property": ["Our DFT code, r²SCAN+rVV10 single point with Bader charges (40 atoms, 72 k-points, spin-polarised): 5.2 min on 16 vCPUs (Intel Xeon)."]}}